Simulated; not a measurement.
{"formula": "Ti4VN4", "space_group": "I4/m", "property": "electric field gradients and quadrupole couplings", "method": {"name": "r²SCAN", "program": "dft", "known_error": "In our tests on 74 crystals, none a known magnet or with a U, 83 quadrupole couplings lay typically 10% from the measured ones, but small ones can be far off, and in four salts with nearly degenerate d orbitals Fe's Mössbauer splittings were mostly 1.6 to 3 times too large."}, "notes": ["The gradients are for atoms at rest. Vzz is the tensor's principal value of largest size. A coupling is the size of eQVzz/h, for the isotope's tabulated quadrupole moment Q (Stone, IAEA, INDC(NDS)-0833, 2021).", "The gradients are those of the magnetic state, whose order, uneven filling of the orbitals or slight distortion can give a site a gradient or an asymmetry that the structure's symmetry forbids. Where it makes a site's atoms differ, the largest is given. An NQR line leaves out the hyperfine field of that order, which would split it.", "The remaining notes are on the crystal's structure and ground state.", "r²SCAN can give a metal moments that are too large, or that the real one lacks, and can choose the wrong order."], "caution": "Some of these results are doubtful; see the notes after them.", "structure": {"cell": {"a": 6.623, "c": 4.227}, "sites": [["Ti", "8h", 0.1902, 0.3905, 0], ["V", "2a", 0, 0, 0], ["N", "8h", 0.1007, 0.7, 0]], "relaxed_in": "r²SCAN", "starting_structure": "a calculated one from the Alexandria database"}, "values": {"sites": {"Ti": {"Vzz_1e21_V_per_m2": -1.21, "asymmetry": 0.95, "isotope": "49Ti", "quadrupole_coupling_size_MHz": 7.21, "highest_NQR_line_MHz": 1.39}, "V": {"Vzz_1e21_V_per_m2": 1.47, "asymmetry": 0.0, "Vzz_axis": "along c", "isotope": "51V", "quadrupole_coupling_size_MHz": 1.85, "highest_NQR_line_MHz": 0.397}, "N": {"Vzz_1e21_V_per_m2": -0.73, "asymmetry": 0.86, "isotope": "14N", "quadrupole_coupling_size_MHz": 0.362, "highest_NQR_line_MHz": 0.349}}}, "ground_state": {"method": "r²SCAN", "program": "dft", "energy_above_hull_meV_per_atom": 25, "magnetic_order": "ferromagnetic"}, "notes_on_the_results": {"notes": ["By Löwdin's projections, V's d orbitals hold 3.85 electrons, and dxy + dx²−y² − (dxz + dyz)/2 − dz² is −0.37, with z along the axis of Vzz. These counts move charge from anions to cations, so they compare only between sites with like neighbours, and to about 0.03 electron. A positive imbalance makes Vzz more positive, but uneven p orbitals, which aren't counted, often outweigh it.", "At Ti and N, a coarser mesh of k-points may change the gradient by up to a quarter, or by 0.04 × 10²¹ V/m² where it is small.", "Where the asymmetry is near 1, Vzz's sign and axis say little."]}, "run_times": {"this_property": ["r²SCAN single point with electric field gradients, 2 runs (9 atoms, spin-polarised): 39 s (2,048 k-points) and 63 s (4,860 k-points) on 16 vCPUs (AMD EPYC).", "r²SCAN single point (9 atoms, 1,440 k-points, spin-polarised): 28 s on 16 vCPUs (AMD EPYC).", "Together these used 35 vCPU-minutes."]}}